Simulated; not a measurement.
{"formula": "Hf2CrZn", "space_group": "P4/mmm", "property": "electric field gradients and quadrupole couplings", "method": {"name": "r²SCAN", "program": "dft", "known_error": "In our tests on 74 crystals, none a known magnet or with a U, 83 quadrupole couplings lay typically 10% from the measured ones, but small ones can be far off, and in four salts with nearly degenerate d orbitals Fe's Mössbauer splittings were mostly 1.6 to 3 times too large."}, "notes": ["The gradients are for atoms at rest. Vzz is the tensor's principal value of largest size. A coupling is the size of eQVzz/h, for the isotope's tabulated quadrupole moment Q (Stone, IAEA, INDC(NDS)-0833, 2021).", "Spin–orbit coupling is left out, which can move the gradients at and beside Hf. In our tests it moved some heavy elements' by next to nothing, and Bi's in Bi₂Se₃ by over half.", "The gradients are those of the magnetic state, whose order, uneven filling of the orbitals or slight distortion can give a site a gradient or an asymmetry that the structure's symmetry forbids. Where it makes a site's atoms differ, the largest is given. An NQR line leaves out the hyperfine field of that order, which would split it.", "The remaining notes are on the crystal's structure and ground state.", "r²SCAN puts the magnetic metals Cr, Fe and Co too low in energy beside many of their compounds, so one that has been made can seem unstable, most of all where that element is among its competing phases.", "r²SCAN can give a metal moments that are too large, or that the real one lacks, and can choose the wrong order."], "caution": "Some of these results are doubtful; see the notes after them.", "structure": {"cell": {"a": 3.23, "c": 6.754}, "sites": [["Hf", "2g", 0, 0, 0.2444], ["Cr", "1c", 0.5, 0.5, 0], ["Zn", "1d", 0.5, 0.5, 0.5]], "relaxed_in": "r²SCAN", "starting_structure": "a calculated one from the Alexandria database"}, "values": {"sites": {"Hf": {"Vzz_1e21_V_per_m2": 0.8, "asymmetry": 0.0, "isotope": "177Hf", "quadrupole_coupling_size_MHz": 65.3, "highest_NQR_line_MHz": 14.0}, "Cr": {"Vzz_1e21_V_per_m2": 1.29, "asymmetry": 0.0, "isotope": "53Cr", "quadrupole_coupling_size_MHz": 4.69, "highest_NQR_line_MHz": 2.34}, "Zn": {"Vzz_1e21_V_per_m2": 0.37, "asymmetry": 0.0, "Vzz_axis": "along c", "isotope": "67Zn", "quadrupole_coupling_size_MHz": 1.08, "highest_NQR_line_MHz": 0.324}}}, "ground_state": {"method": "r²SCAN", "program": "dft", "energy_above_hull_meV_per_atom": 91, "magnetic_order": "ferromagnetic"}, "notes_on_the_results": {"notes": ["At Hf and Cr, a coarser mesh of k-points may change the gradient by up to a quarter, or by 0.04 × 10²¹ V/m² where it is small."]}, "run_times": {"this_property": ["r²SCAN single point with electric field gradients, 2 runs (4 atoms, spin-polarised): 27 s (5,408 k-points) and 2.1 min (14,256 k-points) on 16 vCPUs."]}}